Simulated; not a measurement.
{"fragment": "SiH2Cl", "formula": "SiH2Cl", "face": "W(110)", "about": "Part of a network of reactions for the thermal atomic layer deposition of W on itself. The slab was cut from the crystal at rev-vdW-DF2's lattice (a = 3.172 Å), and is 6.7 Å thick, with its lowest 50% of atoms held. In rev-vdW-DF2's tests of this slab with Cl, CO and an adatom, a finer k-mesh than the energies' moved an energy of adsorption by up to 0.04 eV (2.1%), a wider cell (where the site was the same) by 0.010 eV (0.5%), and more held layers by 0.02 eV (0.8%), where the percentages are of those energies' mean size.", "method": "Plane-wave PAW DFT. rev-vdW-DF2 made the structures and vibrations, from starts that learned potentials proposed, and r²SCAN+rVV10, optB88-vdW and RPBE are single points on those structures. optB88-vdW is close kin to rev-vdW-DF2, so their agreement shows little, and RPBE has no dispersion, so it binds large fragments too weakly. A star marks what is adsorbed. Each fragment is alone in its cell on a clean face, where a film that grows is crowded and rough. Energies are electronic, with no zero-point energy unless they say so. The slab is W64, with its lowest 32 atoms held, in a cell of 1.14 nm² by 25 Å, with a dipole correction. Its k-mesh is 3×3 for structures and 3×3 for energies, which are extrapolated from a Gaussian smearing of 0.2 eV. Each energy had a search for lower electronic states. rev-vdW-DF2's also tested for a magnet, and the other methods have spin only where it found one. Free molecules and solids were relaxed in rev-vdW-DF2 too, in cells and meshes of their own, and each method has one cutoff for them and the slab. Atoms count as bonded within 1.22 times the sum of their covalent radii plus 0.1 Å, and hollows of different stacking aren't told apart. Wavenumbers are with the slab held still, so by the reduced mass the stretch of a bond to one of its atoms is too low, by up to about half where that atom is much the lighter.", "search": "The learned potential PET-MAD relaxed 40 starts, which were made by docking it at random sites. It then tried 16 changes to the lowest. Another learned potential relaxed 96 more starts. DFT relaxed 4 of the proposed structures.", "known_errors": ["Against 9 binding energies of H, O and small molecules on Ru, Rh and Ir, derived from measurements, the mean absolute error was 0.33 eV (29% of the mean size) in rev-vdW-DF2, 0.49 (43%) in r²SCAN+rVV10, 0.33 (29%) in optB88-vdW and 0.29 (25%) in RPBE. In rev-vdW-DF2, all of them were too strong. RPBE's error is mostly that of NH₃ and two alkanes, which it binds too weakly or not at all. In rev-vdW-DF2, 7 differences between them of over 0.2 eV (0.61 on average) were 25% off, and 100% had the right sign. So rev-vdW-DF2 missed our pass mark (0.2 eV and 25%, with differences under 50% off and 85% right in sign). Trends between faces are barely tested. No measured case had a halogen, a precursor or a large ligand, or was on Mo or a compound.", "A random 75 early fragments were searched again, about three times as hard and from another seed. In rev-vdW-DF2 that found a state over 0.1 eV lower (3% of a mean formation energy) in 6 of them, by at most 0.8 eV. The larger ones among them had had about 50 to 65 starts on PET-MAD, where later ones have 112."], "first_starts_that_became_something_else_on_PET-MAD": {"SiH2* + Cl*": 15, "SiH* + Cl* + H*": 5, "SiHCl* + H*": 3, "Cl* + 2 H* + Si*": 3}, "formation_energy_eV": {"reaction": "SiH4(g) + HCl(g) → SiH2Cl* + 1.5 H2(g)", "rev-vdW-DF2": -3.15, "r²SCAN+rVV10": -3.55, "optB88-vdW": -3.0, "RPBE": -2.52, "range": "1.03 eV, 34% of their mean size (0.55 eV without RPBE)", "signs": "agree"}, "in_rev-vdW-DF2": {"bonded": "Si to 3 W; H to 1 W (×2)", "bonds_to_the_slab_Å": {"Si1–W(s)": [2.49, 2.54, 2.57], "H2–W(s)": [1.83], "H3–W(s)": [1.84]}, "own_bonds_Å": {"Si1–H2": 1.78, "Si1–H3": 1.71, "Si1–Cl4": 2.07}, "bader_charge_e": -0.57, "bader_charges_e": {"Si1": 1.17, "H2": -0.48, "H3": -0.53, "Cl4": -0.72}, "work_function_eV": {"clean": 5.02, "with_it": 5.15}, "d_band_centre_of_the_bonded_atoms_when_clean_eV": 0.0, "largest_move_of_a_slab_atom_Å": 0.11, "wavenumbers_cm-1": "65 71 190 216 256 419 545 570 825 1076 1545 1568", "poses_and_their_eV_above_it_on_the_structures_mesh": [["Si to 3 W; H to 1 W (×2)", 0.0], ["Si to 3 W; H to 1 W (×2)", 0.05], ["Si to 3 W; H to 1 W; Cl to 1 W", 0.22]], "structure_Å": "Si1 0.00 0.00 1.87; H2 -1.56 0.86 1.92; H3 -0.67 -1.57 1.87; Cl4 0.26 0.02 3.92; W(s) -1.54 1.02 0.09; W(s) -0.59 -1.65 0.03; W(s) 1.29 1.02 0.00"}, "doubts": ["Some of these results are doubtful; see the notes after them."], "notes_on_the_results": {"doubts": ["In DFT 1 of its 4 starts didn't stay whole, and the lowest of those became SiHCl* + H*, so this minimum may be a high and short-lived one, whose energy is no guide to how strongly the face binds it."]}, "run_times": ["a search for a fragment's poses with the learned potential PET-MAD (68 atoms): 132 s on 16 vCPUs (AMD EPYC).", "relaxations with a learned potential, and not DFT (68 atoms): 5 s on one shared H100.", "rev-vdW-DF2 relaxation of a slab, 5 runs (64 to 68 atoms): 78 to 243 s each on 16 vCPUs (AMD EPYC, Intel Xeon).", "rev-vdW-DF2 single point on a slab, with a search for lower electronic states, 3 runs (64 to 68 atoms): 122 to 362 s each on 16 vCPUs (AMD EPYC, Intel Xeon).", "r²SCAN+rVV10 single point on a slab, with a search for lower electronic states, 2 runs (64 to 68 atoms): 151 to 267 s each on 16 vCPUs (AMD EPYC, Intel Xeon).", "optB88-vdW single point on a slab, with a search for lower electronic states, 2 runs (64 to 68 atoms): 45 to 163 s each on 16 vCPUs (AMD EPYC, Intel Xeon).", "RPBE single point on a slab, with a search for lower electronic states, 2 runs (64 to 68 atoms): 29 to 40 s each on 16 vCPUs (AMD EPYC).", "rev-vdW-DF2 force constants of an adsorbate by finite differences in the DFT code (68 atoms): 521 s on 16 vCPUs (AMD EPYC)."]}